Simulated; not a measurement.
{"formula": "CsLiPb2Cl6", "space_group": "P1", "property": "spin–orbit splittings at the band edges", "method": {"name": "r²SCAN with spin–orbit coupling", "program": "dft", "known_error": "In our tests on 11 semiconductors with no atom heavier than tellurium, r²SCAN's split-off energies were typically 5% under the measured ones (in Carrier and Wei, arXiv:cond-mat/0403409), while its gaps are usually too narrow, and its spin splittings have had only one test against measurement (Sakano et al., arXiv:1205.3005)."}, "notes": ["The bands, and so the gap, were made self-consistent with spin–orbit coupling, with no atom moved.", "Coordinates of k are in the reciprocal axes of the conventional cell.", "The remaining notes are on the crystal's structure and ground state.", "Without spin–orbit coupling, the gap in r²SCAN+rVV10 of a halide of Tl or Pb is typically about 10% too narrow.", "With spin–orbit coupling a gap in r²SCAN+rVV10 is usually too narrow, so it needn't be nearer the real one than the gap without."], "caution": "The crystal's structure or ground state is in some doubt; see the notes after the results.", "structure": {"cell": {"a": 7.3, "b": 7.206, "c": 7.613, "alpha": 66.35, "beta": 64.82, "gamma": 60.65}, "sites": [["Cs", "1a", 0, 0, 0], ["Li", "1a", 0.4723, 0.6359, 0.3465], ["Pb", "1a", 0.1898, 0.2618, 0.3012], ["Pb", "1a", 0.7173, 0.743, 0.7538], ["Cl", "1a", 0.0837, 0.8686, 0.4722], ["Cl", "1a", 0.4082, 0.1292, 0.5894], ["Cl", "1a", 0.471, 0.5033, 0.1008], ["Cl", "1a", 0.5318, 0.9566, 0.0836], ["Cl", "1a", 0.7317, 0.4908, 0.534], ["Cl", "1a", 1.0426, 0.4798, 0.9607]], "relaxed_in": "r²SCAN+rVV10", "starting_structure": "a calculated one from the Alexandria database"}, "values": {"r²SCAN_gap_without_the_coupling_eV": 3.32, "r²SCAN_gap_with_the_coupling_eV": 2.38, "valence_top_at": "Γ", "conduction_bottom_at": "near k = (0.01, 0, −0.15)", "valence_spin_splitting_meV": 0, "valence_spin_splitting_coefficient_α_eV_Å": 0.1, "conduction_spin_splitting_meV": 430, "conduction_spin_splitting_coefficient_α_eV_Å": 1.8}, "ground_state": {"method": "r²SCAN+rVV10", "program": "dft", "energy_above_hull_meV_per_atom": 88, "magnetic_order": "none"}, "notes_on_the_results": {"notes": ["Without the coupling, neither edge is a threefold level that lies clear of the other bands, so no split-off energy is given.", "Spins at the valence edge: the band's two branches lie within 1 meV of each other. Near Γ they part by 2αk, with a linear coefficient α of 0.10 eV Å roughly along [1 −3 2], 0.07 roughly along [3 −1 −2], and next to nothing at right angles to both. The spins mix Rashba's pattern with a radial one. Their component along any one axis makes up at most 66% of their squared length, with each direction of k weighted by its splitting squared. Rashba's pattern makes up 21% of the spins' squared length, with the same weights.", "Spins at the conduction edge: the band's two branches lie 432 meV apart. The edge lies 0.141 Å⁻¹ from Γ, where time reversal makes them meet, and 115 meV lower than the band there. Near Γ they part by 2αk, with a linear coefficient α of 1.75 eV Å roughly along [0 2 −3], 0.68 roughly along [3 −2 −1], and next to nothing at right angles to both. The spins turn the opposite way to k as k goes round the point, in Dresselhaus's pattern. Their component along any one axis makes up at most 88% of their squared length, with each direction of k weighted by its splitting squared. Rashba's pattern makes up 3% of the spins' squared length, with the same weights.", "The remaining notes are on the crystal's structure and ground state.", "The crystal's relaxation moved far from the starting structure."]}, "run_times": {"this_property": ["r²SCAN single point (10 atoms, 48 k-points): 17 s on 4 vCPUs (Intel Xeon).", "r²SCAN single point (10 atoms, 5×5×5 k-mesh): 15 s on 16 vCPUs (Intel Xeon).", "r²SCAN single point with band energies (10 atoms, 48 k-points, bands at 125 k-points): 15 s on 16 vCPUs (Intel Xeon).", "r²SCAN single point with band energies, 3 runs (10 atoms, 48 k-points): from 19 s (bands at 15 k-points) to 44 s (bands at 30 k-points) on 4 vCPUs (Intel Xeon), summing to 83 s.", "r²SCAN+SOC single point with band energies (10 atoms, 48 k-points, with a search for the band edges over many further k-points): 60 s on 16 vCPUs (Intel Xeon).", "Together these used 31 vCPU-minutes."]}}